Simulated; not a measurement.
{"formula": "FrBr2", "space_group": "I4/mmm", "property": "lattice thermal conductivity", "of": {"temperature_K": 600}, "method": {"name": "the phonons' Boltzmann equation with three-phonon, four-phonon and isotope scattering, and wave-like tunnelling between branches, on forces from r²SCAN+rVV10", "program": "The DFT code, phono3py 4.13 and FourPhonon 1.3, with our own scripts for the force constants", "known_error": "In our tests near 300 K, some in PBEsol, crystals that were too anharmonic for this method or had imaginary modes came out at 0.3 to 4 times the measured value."}, "notes": ["An element's sites are numbered in the order in which the structure lists them.", "Fr is taken as one isotope, and the defects that radioactive decay leaves in a real crystal, which lower its conductivity, are left out.", "Wavevectors q are in the reciprocal axes of the conventional cell.", "The vibrations are calculated without spin–orbit coupling, which can shift them with such heavy atoms.", "The remaining notes are on the crystal's structure and ground state.", "Nearly all the compounds of Fr from which the hull is built are copies of like elements' compounds, so a missing competing phase is likelier than usual.", "The gap of a halide in r²SCAN+rVV10 is typically 25 to 35% too narrow, by our tests."], "caution": "Some of these results are doubtful; see the notes after them.", "values": {"conductivity_W_per_m_K": null}, "structure": {"cell": {"a": 4.938, "c": 21.842}, "sites": [["Fr", "4e", 0, 0, 0.1422], ["Br", "4e", 0, 0, 0.3089], ["Br", "4e", 0, 0, 0.4427]], "relaxed_in": "r²SCAN+rVV10", "starting_structure": "a guess, made by putting other elements into another crystal's structure, with its cell estimated from like compounds, by learned potentials and a fit to DFT's volumes"}, "ground_state": {"method": "r²SCAN+rVV10", "program": "dft", "energy_above_hull_meV_per_atom": 30, "magnetic_order": "none"}, "notes_on_the_results": {"notes": ["The conductivity isn't settled, since in displacements as large as thermal motion's at 600 K the cubic forces are 44.0% of the harmonic ones, and we trust force constants of the lattice at rest only up to 30%. The fitted force constants give no imaginary phonon.", "Its phonons' widths are on average 22.1% of their frequencies, counting none as over 100%, where we trust this perturbation theory only up to 8%. Without four-phonon scattering, whose calculated rates are unsure once they are so high, the mean width would be 9.6%. The solution itself came to 0.34 W/(m K), as a mean over directions. That and the figures below may be far off, and count as no values. In our tests, crystals that were too anharmonic mostly came out at 0.4 to 0.9 times their measured conductivities, but CuI at 4 times. The force constants were fitted to the forces in 108 randomly displaced supercells, with Born charges found by perturbation theory with r²SCAN.", "By direction, the solution came to 0.31 W/(m K) in the plane of a and b, and 0.39 along c.", "The heat capacity is 0.93 MJ/(m³ K). In displacements as large as classical thermal motion's, the cubic forces are 44% of the harmonic ones. The strongest bonds set that figure, which says little of a loosely held atom. Over all the modes, most of which carry little heat, the phonons' widths are on average 22.1% of their frequencies, and would be 9.6% without four-phonon scattering. Four-phonon collisions make 40% of the scattering of those that carry the heat.", "Half of the heat is carried by phonons below 18 cm⁻¹, and nine tenths below 36, in a spectrum that reaches 216 and whose widest gap runs from 136 to 208. Half is carried by free paths of over 4.7 nm, in modes that hold 2.3% of the heat capacity. Half is carried by phonons that are faster than 1.5 km/s, and half by those that live longer than 3.1 ps. These medians follow whichever modes still carry the heat, so more scattering can raise them.", "By frequency, in steps of 10 cm⁻¹ from zero, the shares of the heat are 15, 41, 28, 9, 2 and 0%, with 5% above 60. By branch, counted from the lowest at each wavevector, the first 6 carry 29, 28, 16, 10, 8 and 3%, and the other 12 together 6%.", "These are the 8 modes with the largest shares of the heat on this mesh of 1,734 wavevectors, each with its number of equivalent wavevectors, its frequency, speed and lifetime, and their joint share: branch 2 at q = (1/17, 0, 1/3), ×8, 8 cm⁻¹, 1.7 km/s, 16 ps, 2.4%; branch 1 at q = (2/17, 1/17, 1/3), ×16, 10 cm⁻¹, 1.7 km/s, 10 ps, 2.2%; branch 3 at q = (1/17, 0, 1/3), ×8, 13 cm⁻¹, 2.5 km/s, 6.4 ps, 2.1%; branch 3 at q = (1/17, 0, 0), ×4, 7 cm⁻¹, 1.9 km/s, 23 ps, 2.1%; branch 2 at q = (2/17, 1/17, 1/3), ×16, 14 cm⁻¹, 2.2 km/s, 4.7 ps, 1.8%; branch 2 at q = (2/17, 1/17, 0), ×8, 9 cm⁻¹, 1.8 km/s, 10 ps, 1.4%; branch 1 at q = (3/17, 2/17, 1/3), ×16, 12 cm⁻¹, 1.4 km/s, 9.1 ps, 1.3%; branch 2 at q = (1/17, 1/17, 1/3), ×8, 13 cm⁻¹, 2.1 km/s, 5.5 ps, 1.2%. The modes nearest Γ also stand for the longer waves that the mesh misses, so their shares, and those of the lowest frequencies, depend on the mesh. The four-phonon rates are sampled at random, so the lifetime and share of a mode that is scattered mostly that way can be far off.", "It would be 51% higher without four-phonon scattering, the same with one isotope of each element, and 1% higher by relaxation times. Tunnelling between modes gives 35% of it, or 0.12 W/(m K), which is left out of the shares of the heat above. Our own correction for the longest sound waves, which phono3py's mesh samples poorly, gives 4% of the conductivity. In grains of 100 nm, whose walls scatter every phonon, it is 0.32 W/(m K), or 94% as much. That includes 0.12 W/(m K) of tunnelling, which was calculated again with the walls' scattering added to the modes' widths. Of the heat in those grains, tunnelling aside, half is carried below 19 cm⁻¹ and nine tenths below 38, and the lowest three branches carry 72%. With tunnelling, the conductivity within such a grain is 0.29 W/(m K) along a, 0.29 along b and 0.37 along c. Tunnelling isn't calculated again for the mean values without four-phonon scattering and with one isotope of each element, but is held at 0.12 W/(m K).", "By the fitted force constants, the lowest optical mode at Γ is 16 cm⁻¹, moving the atoms mostly perpendicular to c, with 71% of its kinetic energy on Fr and 29% on Br (25% on Br1); and the lowest mode of the waves that double the cell, at the zone-boundary point q = (0, 0, 1), is 9 cm⁻¹, moving the atoms mostly perpendicular to c, with 67% of its kinetic energy on Fr and 33% on Br (28% on Br1). Under 40 cm⁻¹ the fit can be off by tens of cm⁻¹, and can hide a weak instability. A mode can be low because its atoms are heavy, so these shares needn't show which atom is held most loosely.", "At 600 K its phonons are strongly damped. Heat then also shifts their frequencies, which is left out, and can change the value by a third or more.", "A separate calculation of its harmonic spectrum, by frozen waves, found no imaginary mode at its own wavevectors.", "The remaining notes are on the crystal's structure and ground state.", "The crystal's relaxation began in space group P-1 with 6 atoms in the primitive cell, and ended within 0.03 Å of the higher symmetry of space group I4/mmm."]}, "run_times": {"this_property": ["Drawing of randomly displaced supercells: 1 s on 4 vCPUs (AMD EPYC).", "r²SCAN+rVV10 single point, 70 runs: from 67 s (18 atoms, 2×2×2 k-mesh) to 7.2 min (30 atoms, 3 k-points) on 4 vCPUs, summing to 3.7 h.", "r²SCAN+rVV10 single point, 42 runs: from 24 s (24 atoms, 2×2×2 k-mesh) to 81 s (30 atoms, 2×2×2 k-mesh) on 16 vCPUs, summing to 30 min.", "r²SCAN DFPT permittivity and Born charges with their ground state (6 atoms, 60 k-points, 120-point k-mesh for the field's response in a reduced basis, 840-point k-mesh for the sum of the electric susceptibility): 95 s on 16 vCPUs (AMD EPYC).", "phono3py and FourPhonon, phonon Boltzmann transport with three-phonon scattering and randomly sampled four-phonon processes, after a fit of force constants to given forces (6 atoms, 1,734 three-phonon q-points): 3.2 min on 16 vCPUs (Intel Xeon).", "Together these used 24 vCPU-hours."]}}